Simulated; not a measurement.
{"formula": "Gd3Al2", "space_group": "P4_2/mnm", "property": "orbital make-up of the electronic states", "method": {"name": "r²SCAN, with Löwdin's projections of the states", "program": "our DFT code", "known_error": "In our tests on 61 crystals, our DFT code and VASP agreed within 0.05 eV on a centre and 1 point on a share nine times in ten, but another choice of orbitals often changes a share by 10 to 60% of itself, and typically moves a centre by 0.1 eV, or by 0.3 for an early metal's d and 0.7 for a metal's p."}, "notes": ["Our DFT code projects the states on free atoms' orbitals, made orthogonal by Löwdin's method, and our own script averages over energy, so counts and shares are approximate.", "A shell's centre is the mean energy of the middle 80% of its filled states, over all its element's atoms, and its marks are the means around their 10% and 90% points. Its count includes its share of the bonds, so a formally empty shell has one too.", "r²SCAN puts Gd's filled 4f states about 3 eV too high, and its empty ones too low.", "Energies are from the Fermi level, and states are counted down to −12 eV, or −17 for Gd 5d and Al 3p. A shell may have gaps between its marks, so its centre is a mean and needn't be a level. Weight in a distant band can pull a mark far out, and the centre too.", "Densities of states are of both spins, and are converged to about 5%, except beside narrow peaks and in dips. Those at the Fermi level are averaged over about 0.1 eV, so beside a steep edge they take in its tail.", "The rest of the states lies in shells that aren't named, such as most elements' outer s, or in no orbital, as between the atoms. Most metals' empty p shells aren't projected on, so their neighbours' counts and shares take in part of that weight.", "The d shell of Gd is wide enough to take in part of the neighbours' states, so its weight in the filled states and at the Fermi level can be too high.", "These states are calculated without spin–orbit coupling, which would split Gd 4f.", "The remaining notes are on the crystal's structure and ground state.", "r²SCAN can choose the wrong magnetic order in a metal."], "caution": "The crystal's structure or ground state is in some doubt; see the notes after the results.", "values": {"filled_shells": {"Gd 5d": {"electrons_per_atom": 2.2, "centre_eV": -1.48, "lower_mark_eV": -4.2, "upper_mark_eV": -0.4}, "Gd 4f": {"electrons_per_atom": 7.0, "centre_eV": -5.43, "lower_mark_eV": -5.6, "upper_mark_eV": -5.3}, "Al 3p": {"electrons_per_atom": 2.3, "centre_eV": -1.89, "lower_mark_eV": -4.8, "upper_mark_eV": -0.6}}, "states_at_the_fermi_level_per_eV_per_atom": 0.52, "mean_states_per_eV_per_atom_in_ranges_from_the_fermi_level": {"−1.5 to 0 eV": 0.89, "−0.3 to 0 eV": 0.43, "0 to 0.3 eV": 0.61, "0 to 1.5 eV": 0.91}, "shares_at_the_fermi_level_percent": {"Gd 5d": 68, "Al 3p": 22, "Gd 4f": 2, "the rest": 8}, "states_at_the_fermi_level_per_eV_per_atom_of_its_element": {"Gd 5d": 0.59, "Gd 4f": 0.019, "Al 3p": 0.29}}, "structure": {"cell": {"a": 8.37, "c": 7.574}, "sites": [["Gd", "4d", 0, 0.5, 0.25], ["Gd", "4f", 0.1493, 0.1493, 0], ["Gd", "4g", 0.2887, 0.7113, 0], ["Al", "8j", 0.3842, 0.3842, 0.1872]], "relaxed_in": "r²SCAN", "starting_structure": "a calculated one from the Open Quantum Materials Database"}, "ground_state": {"method": "r²SCAN", "program": "our DFT code", "energy_above_hull_meV_per_atom": 0, "magnetic_order": "ferromagnetic"}, "notes_on_the_results": {"notes": ["Within 1.5 eV of the Fermi level the density of states, per eV and atom and averaged over about 0.1 eV, is highest (3.54) at the upper end of that range. Within 1.5 eV of the Fermi level it is lowest (0.40) at −0.25 eV.", "The remaining notes are on the crystal's structure and ground state.", "Learned potentials relaxed some other structures of this formula and put them higher, and DFT didn't calculate them, so one may still be lower."]}, "run_times": {"this_property": ["Our DFT code, r²SCAN single point with density of states (20 atoms, 5×5×5 k-mesh, 576-point k-mesh for the density of states, spin-polarised): 2.3 min on 16 vCPUs (AMD EPYC)."]}}